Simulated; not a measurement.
{"reaction": "[Fe(H₃SiO₄)(H₂O)₅]²⁺ + H₃SiO₄⁻ ⇌ [Fe(H₃SiO₄)₂(H₂O)₄]⁺ + H₂O", "what": "Binding of H₃SiO₄⁻, to give Fe(III) with 2 × silicate, at a net charge of +1", "ligand": {"name": "silicate", "as_a_neutral_molecule": "H₄SiO₄", "SMILES_without_its_movable_protons,_and_with_its_donors_numbered": "[O-:1][Si]([O-:2])([O-:3])[O-:4]"}, "about": "An equilibrium in water at 25 °C and infinite dilution, of the sort that decides what wet etches, cleans and polishes dissolve and keep in solution. A complex here has one central atom, and is given in its lowest form found, with whatever number of bound waters that has. Ions and ligands are crossed to fill series, so many of these species would really precipitate, polymerise or react further, or form too slowly to be seen, and none of that is considered.", "series": ["Binding of H₃SiO₄⁻, to give M(III) with 2 × silicate, at a net charge of +1", "Binding of L, with a charge of −1, to give Fe(III) with 2 × L, at a net charge of +1", "Binding of H₃SiO₄⁻, to give Fe(III) with n × silicate, at a net charge of +3 − n"], "method": {"solvent": "There are two models of the water, both inside a continuum. The fuller one gives each solute 12 explicit outer waters, beyond any that are bound to its centre. The other has no outer waters. The continuum has no hydrogen bonds, and hydrates small or highly charged ions too weakly, so without outer waters a reaction that neutralises charge is often too favourable by many powers of ten.", "structures": "The learned potential OrbMol-v2, with a cheap continuum and corrections from DFT, searched the number of bound waters, the donors, the protons' places, the shape and the conformation. The lowest forms were then relaxed in B3LYP-D4 by PySCF, in C-PCM water with SMD's radii, with def2-SVP on H to F, def2-TZVP on heavier atoms (less the main groups' f functions), and diffuse functions on N, chalcogens and halogens. They were ranked by their free energy in ωB97M-V, the main method, less 8 kJ/mol for each bound water, which is our estimate of its gain from outer waters. The lowest was given outer waters, as were any close second and any likely form with one or two more bound waters, which may last only among outer ones. The lowest of those was then taken, by that method and the potential's vibrations, or by DFT's own where those were in doubt. It's used in every method. The model with no outer waters uses the form from which that cluster was begun, which needn't be its own lowest. Except under its clusters, a species is described below as it is with no outer waters.", "outer_waters": "The learned potential searched about 250 arrangements of the outer waters on that form, and B3LYP-D4 relaxed the whole of the likeliest cluster in which the solute keeps its protons and ligands. Its vibrations are from one-sided differences of DFT's forces, less the potential's estimate of their anharmonic error. A solute X has the chemical potential of X(H₂O)₁₂, less that of (H₂O)₁₂ at a twelfth of the liquid's concentration. One minimum so stands for the liquid's many arrangements. Bound waters may come off as it relaxes, which leaves more than 12 outer ones, and those further ones are subtracted at water's own chemical potential. The solute's conformation isn't searched again among the waters, so it may keep an inner hydrogen bond that they would really open. A free ligand, or an ion with only water's ligands, usually has the mean of two or three independent searches. Any CCSD(T) value with outer waters is ωB97M-V's, plus what CCSD(T) changes in the reaction without them, in which each proton is for this counted as H₃O⁺ less H₂O. There is none if a species has another form among the waters.", "free_energies": "All methods share the terms for nuclear motion: a rigid rotor with B3LYP-D4's unscaled harmonic vibrations, from differences of its forces, with Grimme's free-rotor entropy for modes under about 100 cm⁻¹. Small imaginary wavenumbers, which waters' nearly free turns often give, count as real. The terms include the spin's multiplicity and the symmetry number, which for a complex and its clusters is that of its donors on the nearest ideal polyhedron, halved if it's chiral and its ligand isn't. A linear complex has the whole molecule's, if that is larger. Other forms, conformers and orbital degeneracy aren't counted. Solutes are at 1 mol/L, and water is the pure liquid.", "stand_ins": "So it searched again, with a closed-shell element standing in for the centre, for the forms of [Fe(H₃SiO₄)(H₂O)₅]²⁺, and for the forms of [Fe(H₃SiO₄)₂(H₂O)₄]⁺. DFT relaxed both results with the real element, and the second was taken if it was clearly lower or a new form.", "energies": "Final energies are single points by PySCF, in the def2-TZVPD basis with density fitting, in SMD's continuum of water at 25 °C, with SMD18's radii for Br and I and at least 2 Å for each metal. Elements past Kr have def2's scalar-relativistic core potentials, and there is no other relativity, no spin–orbit coupling and no counterpoise correction. The second continuum is C-PCM, with 1.2 times the van der Waals radii (1.32 Å for H, and at least 2.4 Å for metals) and no surface tensions. The values in a vacuum are on the same structures. There most ions with two or more negative charges don't bind their last electrons, which only the basis holds in. Open shells are unrestricted. Several fillings of the centre's open shell were tried where its levels lie close.", "water": "With outer waters, a water molecule's chemical potential is the step from (H₂O)₁₂ to (H₂O)₁₃, by the means of about 16 searches of each. Without them, it's that of one molecule in the continuum, at 55.34 mol/L.", "properties": "Charges, spins and Wiberg's bond orders are of ωB97M-V's orbitals in SMD, in intrinsic atomic orbitals that are built on the free atoms' Hartree–Fock orbitals. The frontier levels are that calculation's too, where the lowest empty one is often a diffuse state, and the dipole is about the centre of mass.", "tests": "Of 464 species that were searched again with twice the starts, 13 came out over 14 kJ/mol lower with outer waters, which is 2.5 powers of ten in a constant, and 13 as much higher. The largest fall was 25 kJ/mol. Of 925 searches of outer waters on ions that had several, 1 ended over 25 kJ/mol above their middle one, or the lower of two. Such a stray is left out, but wouldn't be noticed in a complex with a ligand, which nearly always has only one. In 189 reactions with no outer waters, ωB97M-V/def2-QZVPPD was 2.9 kJ/mol from the main method on average (4.2% of their free energies' mean size). In 189 reactions with no outer waters, ωB97M-V by Psi4 was 0.9 kJ/mol from the main method on average (1.3% of their free energies' mean size).", "runs": "The runs below include those on rival forms, whose warnings needn't apply to the forms that are used."}, "results": [{"model": "with 12 outer waters", "equation": "[Fe(H₃SiO₄)(H₂O)₅]²⁺ + H₃SiO₄⁻ ⇌ [Fe(H₃SiO₄)₂(H₂O)₄]⁺ + H₂O", "known_error": "Against 553 binding constants that were measured, or follow from measured constants, ωB97M-V's values with 12 outer waters were 2.5 powers of ten off on average (50% of their mean size), with a mean error of +1.8. The other methods' average misses were: PBE0-D3(BJ) 3.3, r²SCAN-D4 2.9, CCSD(T) 2.5 (on 131). Between like-charged cases that differ only in the ion or the ligand, the 2741 changes were off by 67% of their measured mean size, and 92% of the 1754 of a power of ten or more had the right sign. Within one oxidation state, the 2708 changes were off by 67% of their measured mean size, and 92% of the 1736 of a power of ten or more had the right sign. The check of ωB97M-V, whose marks were 2 powers of ten, 50% and 85%, was missed. For the 270 with a ligand that we class, like this one, as binding by one donor, the mean error was +0.3, with a standard deviation of 1.9. For the 137 with this case's charges, the mean error was +1.3, with a standard deviation of 2.0. For the 19 with this ion, the mean error was +2.4, with a standard deviation of 4.2. For the 5 with this ligand, the mean error was −0.6, with a standard deviation of 1.7.", "scatter": "Independent searches of one solute's outer waters scatter by about 6 kJ/mol, which here is a standard deviation of about 1.5 in the value.", "log₁₀ K of binding": {"ωB97M-V": 5.1, "PBE0-D3(BJ)": 4.6, "r²SCAN-D4": 4.3}, "agreement": "The 3 methods agree in sign, and span 0.8, or 16% of ωB97M-V's value. They share the structures and the model of the water, whose errors aren't in that spread."}, {"model": "with no outer waters", "equation": "[Fe(H₃SiO₄)(H₂O)₅]²⁺ + H₃SiO₄⁻ ⇌ [Fe(H₃SiO₄)₂(H₂O)₄]⁺ + H₂O", "known_error": "Against 553 binding constants that were measured, or follow from measured constants, ωB97M-V's values with no outer waters were 9.3 powers of ten off on average (185% of their mean size), with a mean error of +9.3. The other methods' average misses were: PBE0-D3(BJ) 10.0, r²SCAN-D4 10.1, LC-ωPBE-D3(BJ) 10.4, CCSD(T) 9.1 (on 188). Between like-charged cases that differ only in the ion or the ligand, the 2741 changes were off by 121% of their measured mean size, and 93% of the 1754 of a power of ten or more had the right sign. Within one oxidation state, the 2708 changes were off by 120% of their measured mean size, and 93% of the 1736 of a power of ten or more had the right sign. The check of ωB97M-V, whose marks were 2 powers of ten, 50% and 85%, was missed. For the 270 with a ligand that we class, like this one, as binding by one donor, the mean error was +6.9, with a standard deviation of 5.1. For the 137 with this case's charges, the mean error was +7.7, with a standard deviation of 4.2. For the 19 with this ion, the mean error was +18.2, with a standard deviation of 9.7. For the 5 with this ligand, the mean error was +8.7, with a standard deviation of 4.0.", "log₁₀ K of binding": {"ωB97M-V": 17.1, "PBE0-D3(BJ)": 17.8, "r²SCAN-D4": 18.2, "LC-ωPBE-D3(BJ)": 17.7}, "agreement": "The 4 methods agree in sign, and span 1.1, or 6% of ωB97M-V's value. They share the structures and the model of the water, whose errors aren't in that spread.", "in_another_continuum": {"ωB97M-V in C-PCM": 24.6}}], "free_energy's_parts_kJ_per_mol": {"ωB97M-V energy in a vacuum": -932.5, "ωB97M-V SMD solvation": 810.0, "B3LYP-D4 nuclear motion, with spin and symmetry": 25.1, "total with no outer waters": -97.4, "ωB97M-V change to the model with outer waters": 68.2, "total with 12 outer waters": -29.2}, "species": [{"species": "[Fe(H₃SiO₄)(H₂O)₅]²⁺", "spin": "sextet", "spins_tried": ["sextet"], "ωB97M-V_⟨S²⟩": 8.756, "coordination_number": 6, "shape": "octahedral", "opposite_each_other": ["H₂O and H₂O", "H₂O and H₂O", "H₂O and O of H₃SiO₄"], "bonds_to_the_centre": [{"donor": "O of H₃SiO₄", "B3LYP-D4_lengths_Å": [1.843], "ωB97M-V_bond_orders": [0.6]}, {"donor": "H₂O", "B3LYP-D4_lengths_Å": [2.076, 2.085, 2.087, 2.1, 2.107], "ωB97M-V_bond_orders": [0.23, 0.22, 0.23, 0.23, 0.2]}], "ωB97M-V_charges_e": {"Fe": 1.95, "H₃SiO₄": -0.51, "H₂O, on average": 0.11}, "ωB97M-V_spin_on_the_centre": 4.34, "the_ligands'_movable_protons_are_on": {"O": 3}, "most_positive_proton": {"on": "O", "ωB97M-V_charge_e": 0.451, "B3LYP-D4_bond_length_Å": 0.973}, "ωB97M-V_levels_eV": {"highest filled": -11.464, "lowest empty": -1.801}, "ωB97M-V_dipole_D": 14.96, "ωB97M-V_SMD_solvation_energy_kJ_per_mol": -904.0, "B3LYP-D4_zero_point_energy_kJ_per_mol": 451.2, "symmetry_number": 4, "searched": {"relaxations by the learned potential": 880, "constitutions ranked by DFT": 58, "forms that DFT began to relax": 14}, "its_clusters_with_outer_waters": [{"hydrogen_bonds_given_to_the_outer_waters": 12, "hydrogen_bonds_taken_from_them": 4, "ωB97M-V_charge_on_them_e": 0.79, "B3LYP-D4_bonds_to_the_centre_Å": {"O of H₃SiO₄": [1.831], "H₂O": [2.06, 2.086, 2.1, 2.114, 2.122]}, "ωB97M-V_chemical_potential_less_that_with_no_outer_waters_kJ_per_mol": -57.8}]}, {"species": "H₃SiO₄⁻", "spin": "singlet", "the_ligands'_movable_protons_are_on": {"O": 3}, "most_positive_proton": {"on": "O", "ωB97M-V_charge_e": 0.409, "B3LYP-D4_bond_length_Å": 0.968}, "ωB97M-V_most_negative_donor's_charge_e": -1.24, "ωB97M-V_levels_eV": {"highest filled": -9.673, "lowest empty": 0.75}, "ωB97M-V_dipole_D": 2.56, "ωB97M-V_SMD_solvation_energy_kJ_per_mol": -328.1, "B3LYP-D4_zero_point_energy_kJ_per_mol": 118.1, "symmetry_number": 3, "searched": {"relaxations by the learned potential": 176, "constitutions ranked by DFT": 1, "forms that DFT began to relax": 5}, "its_clusters_with_outer_waters": [{"hydrogen_bonds_given_to_the_outer_waters": 3, "hydrogen_bonds_taken_from_them": 6, "ωB97M-V_charge_on_them_e": -0.26, "ωB97M-V_chemical_potential_less_that_with_no_outer_waters_kJ_per_mol": -28.3}, {"hydrogen_bonds_given_to_the_outer_waters": 3, "hydrogen_bonds_taken_from_them": 6, "ωB97M-V_charge_on_them_e": -0.26, "ωB97M-V_chemical_potential_less_that_with_no_outer_waters_kJ_per_mol": -24.0}, {"hydrogen_bonds_given_to_the_outer_waters": 3, "hydrogen_bonds_taken_from_them": 6, "ωB97M-V_charge_on_them_e": -0.25, "ωB97M-V_chemical_potential_less_that_with_no_outer_waters_kJ_per_mol": -29.5}]}, {"species": "[Fe(H₃SiO₄)₂(H₂O)₄]⁺", "spin": "sextet", "spins_tried": ["sextet"], "ωB97M-V_⟨S²⟩": 8.756, "coordination_number": 6, "shape": "octahedral", "opposite_each_other": ["H₂O and H₂O", "H₂O and O of H₃SiO₄", "H₂O and O of H₃SiO₄"], "bonds_to_the_centre": [{"donor": "O of H₃SiO₄", "B3LYP-D4_lengths_Å": [1.873, 1.886], "ωB97M-V_bond_orders": [0.5, 0.49]}, {"donor": "H₂O", "B3LYP-D4_lengths_Å": [2.118, 2.139, 2.157, 2.178], "ωB97M-V_bond_orders": [0.2, 0.2, 0.18, 0.17]}], "ωB97M-V_charges_e": {"Fe": 1.92, "H₃SiO₄, on average": -0.61, "H₂O, on average": 0.08}, "ωB97M-V_spin_on_the_centre": 4.31, "the_ligands'_movable_protons_are_on": {"O": 6}, "most_positive_proton": {"on": "O", "ωB97M-V_charge_e": 0.442, "B3LYP-D4_bond_length_Å": 0.972}, "ωB97M-V_levels_eV": {"highest filled": -10.976, "lowest empty": -1.124}, "ωB97M-V_dipole_D": 17.43, "ωB97M-V_SMD_solvation_energy_kJ_per_mol": -391.3, "B3LYP-D4_zero_point_energy_kJ_per_mol": 513.8, "symmetry_number": 2, "searched": {"relaxations by the learned potential": 1232, "constitutions ranked by DFT": 80, "forms that DFT began to relax": 21}, "other_forms": [{"form": "[Fe(H₃SiO₄)₂(H₂O)₃]⁺", "spin": "sextet", "shape": "trigonal bipyramidal", "donors": {"O of H₃SiO₄": 2, "H₂O": 3}, "the_ligands'_movable_protons_are_on": {"O": 6}, "free_energy_above_it_with_no_outer_waters_kJ_per_mol": {"ωB97M-V": 6.2, "PBE0-D3(BJ)": 0.2, "r²SCAN-D4": 5.2, "LC-ωPBE-D3(BJ)": -1.1}}], "B3LYP-D4_harmonic_wavenumbers_cm⁻¹": "27i 24 38 60 87 103 119 132 139 145 151 154 165 183 185 195 215 230 234 246 247 258 272 282 294 310 314 320 330 333 337 347 356 357 369 375 391 401 405 447 505 510 545 584 586 620 753 770 777 785 793 802 828 834 850 858 864 895 917 928 942 971 1025 1569 1583 1584 1588 3370 3422 3518 3734 3788 3790 3792 3796 3803 3804 3808 3809 3812 3816", "B3LYP-D4_atoms_Å": "Fe 0.000 0.000 0.000; O 0.348 0.481 1.790; Si 0.787 -0.352 3.086; O 0.877 0.663 4.362; O 2.216 -1.152 2.850; O -0.345 -1.542 3.256; O -1.498 1.046 -0.410; Si -2.927 0.818 -1.105; O -3.708 2.202 -1.498; O -2.591 -0.093 -2.450; O -4.026 0.075 -0.142; O -1.175 -1.666 0.647; O 1.313 1.413 -0.876; O 1.783 -1.250 0.063; O -0.135 -1.031 -1.890; H 1.162 0.330 5.227; H 3.048 -0.695 3.051; H -0.186 -2.295 3.846; H -3.288 2.810 -2.124; H -3.310 -0.461 -2.986; H -3.737 -0.729 0.315; H -0.998 -2.501 0.184; H -1.025 -1.837 1.608; H 0.962 1.871 -1.658; H 2.185 1.068 -1.133; H 2.140 -1.392 0.968; H 1.703 -2.127 -0.345; H -0.997 -0.795 -2.316; H 0.561 -0.786 -2.521", "its_clusters_with_outer_waters": [{"hydrogen_bonds_given_to_the_outer_waters": 10, "hydrogen_bonds_taken_from_them": 5, "ωB97M-V_charge_on_them_e": 0.57, "B3LYP-D4_bonds_to_the_centre_Å": {"O of H₃SiO₄": [1.873, 1.921], "H₂O": [2.113, 2.119, 2.144, 2.202]}, "ωB97M-V_chemical_potential_less_that_with_no_outer_waters_kJ_per_mol": -26.0}], "the_first_cluster's_B3LYP-D4_atoms_Å": "Fe 0.000 0.000 0.000; O 0.124 0.219 1.904; Si 0.635 -0.773 3.075; O 0.310 -0.193 4.560; O 2.253 -1.085 2.881; O -0.107 -2.231 2.870; O -1.652 0.821 -0.322; Si -2.733 1.120 -1.478; O -3.264 2.676 -1.453; O -1.977 0.825 -2.924; O -4.098 0.241 -1.328; O -0.835 -1.953 0.290; O 1.027 1.757 -0.567; O 1.984 -0.949 0.113; O 0.143 -0.628 -2.019; H 0.991 0.365 5.027; H 2.856 -0.310 3.015; H 0.462 -3.016 3.070; H -2.623 3.376 -1.648; H -2.384 0.180 -3.579; H -3.980 -0.674 -0.963; H -0.501 -2.654 -0.339; H -0.632 -2.255 1.211; H 0.669 2.146 -1.413; H 1.993 1.625 -0.725; H 2.256 -1.178 1.029; H 2.175 -1.726 -0.474; H -0.539 -0.126 -2.524; H 1.007 -0.501 -2.487; O 1.430 2.668 2.199; H 0.868 1.860 2.144; H 1.524 2.913 1.264; O 2.219 1.311 5.709; H 2.698 0.836 6.406; H 2.845 1.358 4.949; O 3.579 0.960 -1.038; H 3.297 0.207 -0.472; H 4.421 1.282 -0.682; O -2.476 -3.148 -2.824; H -2.945 -2.893 -2.000; H -1.562 -3.332 -2.520; O 2.509 -2.803 -1.786; H 2.671 -2.098 -2.456; H 3.306 -3.352 -1.761; O 2.593 -0.454 -3.180; H 3.113 0.158 -2.612; H 2.745 -0.184 -4.098; O 1.919 -3.975 3.373; H 2.516 -3.222 3.209; H 2.118 -4.608 2.666; O -3.496 -2.210 -0.390; H -4.038 -2.683 0.259; H -2.597 -2.119 0.007; O 3.516 1.298 3.276; H 4.413 1.559 3.020; H 2.893 1.911 2.805; O -0.031 -3.754 -1.513; H 0.907 -3.505 -1.699; H -0.010 -4.681 -1.232; O 0.036 2.757 -2.865; H -0.620 2.090 -3.160; H 0.705 2.791 -3.566; O -2.938 -1.053 -4.488; H -2.722 -1.850 -3.933; H -2.438 -1.166 -5.311"}], "run_times": ["a search by a learned potential (OrbMol-v2, with a cheap continuum), with single points by B3LYP-D4 in C-PCM water in PySCF, 2 runs (27 to 29 atoms): 523 to 581 s each on 16 vCPUs (AMD EPYC, Intel Xeon).", "relaxation of the likeliest forms by B3LYP-D4 in C-PCM water, in PySCF, 7 runs (24 to 29 atoms): 157 to 1,760 s each on 16 vCPUs (AMD EPYC, Intel Xeon).", "a search by a learned potential (OrbMol-v2, with a cheap continuum), with single points and forces by B3LYP-D4 in C-PCM water in PySCF, 4 runs (27 to 32 atoms): 817 to 1,312 s each on 16 vCPUs (AMD EPYC, Intel Xeon).", "a search by a learned potential (OrbMol-v2, with a cheap continuum and a closed-shell stand-in for the centre), with single points and forces by B3LYP-D4 in C-PCM water in PySCF, 2 runs (27 to 29 atoms): 468 to 868 s each on 16 vCPUs (AMD EPYC).", "a search by a learned potential (OrbMol-v2, with a cheap continuum), with single points by B3LYP-D4 in C-PCM water in PySCF, 2 runs (3 to 8 atoms): 18 to 67 s each on 8 vCPUs (AMD EPYC).", "relaxation of the likeliest forms by B3LYP-D4 in C-PCM water, in PySCF, 2 runs (3 to 8 atoms): 17 to 177 s each on 4 vCPUs (AMD EPYC).", "vibrations by B3LYP-D4 in C-PCM water, in PySCF, 2 runs (3 to 8 atoms): 5 to 91 s each on 4 vCPUs (AMD EPYC).", "def2-TZVPD single points in PySCF, in four functionals in SMD water, and in ωB97M-V also in C-PCM and a vacuum, 7 runs (3 to 24 atoms): 11 to 1,326 s each on 4 vCPUs (AMD EPYC).", "def2-TZVPD single points in PySCF, in four functionals in SMD water, and in ωB97M-V also in C-PCM and a vacuum, 9 runs (26 to 29 atoms): 994 to 1,554 s each on 8 vCPUs (AMD EPYC, Intel Xeon).", "vibrations by B3LYP-D4 in C-PCM water, in PySCF (24 atoms): 1,207 s on 16 vCPUs (Intel Xeon).", "a search of outer waters by a learned potential (OrbMol-v2, with a cheap continuum), 5 runs (44 to 65 atoms): 609 to 1,351 s each on 32 vCPUs (AMD EPYC).", "relaxation with outer waters by B3LYP-D4 in C-PCM water, in PySCF, 2 runs (60 to 65 atoms): 1,110 to 1,709 s each on 32 vCPUs (AMD EPYC).", "vibrations with outer waters by B3LYP-D4 in C-PCM water, in PySCF, 15 runs (44 to 65 atoms): 1,371 to 4,216 s each on 32 vCPUs (AMD EPYC, Intel Xeon).", "def2-TZVPD single points in PySCF, in three functionals in SMD water, 2 runs (60 to 65 atoms): 1,454 to 2,222 s each on 32 vCPUs (AMD EPYC).", "relaxation with outer waters by B3LYP-D4 in C-PCM water, in PySCF, 3 runs (44 atoms): 348 to 768 s each on 16 vCPUs (AMD EPYC, Intel Xeon).", "def2-TZVPD single points in PySCF, in three functionals in SMD water, 3 runs (44 atoms): 546 to 598 s each on 16 vCPUs (AMD EPYC, Intel Xeon).", "vibrations by B3LYP-D4 in C-PCM water, in PySCF, 2 runs (26 to 29 atoms): 1,165 to 1,476 s each on 32 vCPUs (Intel Xeon)."]}